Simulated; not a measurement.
{"formula": "InBr", "space_group": "Cmcm", "property": "the electronic and static permittivities, Born charges and optical vibrations at Γ", "method": {"name": "the dielectric response, starting from the crystal as relaxed in PBE", "program": "our DFT code", "run_in": "PBE", "as_run": ["Our DFT code calculated the response to a field and the vibrations at Γ by perturbation theory in PBE, for the relaxed crystal."], "by_quantity": ["birefringence: PBE, of the electrons alone, at long wavelengths; in size", "refractive index: PBE, of the electrons alone, at long wavelengths"], "in_general": "Perturbation theory gives the electronic permittivity and, except in most magnets, the Born charges. Where it can't take the ground state's functional, another stands in. Harmonic vibrations give the ions' part. Against measurements, r²SCAN's electronic permittivity was typically 5% off (HSE06's 2%), at worst 31% high or 66% low, and the top frequency 3%. Across 120 crystals, r²SCAN's static permittivity was typically 4% off below 20, and 21% above. Our DFT code gives the electrons' response and force constants. A repeat uses VASP. Our own scripts take slopes where runs give only forces or Berry phases, impose symmetry and sum rules, find the modes, and apply Gonze and Lee's formulas.", "caveats": ["In our tests r²SCAN's ε∞ was 7% above measurement in GaAs, but 29% in Cu₂O, whose band edge has d states."]}, "notes": ["Our DFT code calculated the response to a field and the vibrations at Γ by perturbation theory in PBE, for the relaxed crystal."], "caution": "Some of these results are doubtful; see the notes after them.", "values": {"electronic_permittivity": 6.75, "static_permittivity": 46.4, "refractive_index": 2.598, "birefringence": 0.202, "lowest_optical_vibration_at_Γ_in_cm⁻¹": 21, "highest_vibration_at_Γ_without_the_longitudinal_shift_in_cm⁻¹": 86, "highest_vibration_at_Γ_with_the_longitudinal_shift_in_cm⁻¹": 127}, "structure": {"cell": {"a": 4.623, "b": 12.655, "c": 4.677}, "sites": [["In", "4c", 0, 0.1111, 0.25], ["Br", "4c", 0, 0.3513, 0.25]], "relaxed_in": "PBE", "starting_structure": "a measured one from the Crystallography Open Database"}, "notes_on_the_results": {"notes": ["Electronic permittivity ε∞, with the ions held: 6.19 along a, 6.83 along b and 7.23 along c, with a mean of 6.75. Well below the gap and above the vibrations, the mean gives a refractive index of 2.598, and the birefringence is 0.202. Light that passes straight through the layers has indices of 2.487 and 2.689, which differ by 0.202. In PBE, whose gaps are usually too narrow, the least direct gap is only 1.45 eV, so the index and the figures that follow from it may be too large. In our tests r²SCAN's ε∞ was 7% above measurement in GaAs, but 29% in Cu₂O, whose band edge has d states.", "Born charges in e, as means over directions: In +2.18, Br −2.18.", "Static permittivity, with the ions free and the cell held: 44.5 along a, 23.3 along b and 71.4 along c, with a mean of 46.4. For a field straight across the layers it is 23.3. Of the 39.6 that the ions add to the mean, 21.4 comes from the vibration at 34 cm⁻¹ (kinetic energy 59% Br and 41% In), 12.8 from that at 42 cm⁻¹ (59% Br and 41% In) and 5.48 from that at 69 cm⁻¹ (59% Br and 41% In). The polar vibrations' mean frequency, weighted by what each adds and taken over inverse squares, is 38 cm⁻¹.", "Optical vibrations at Γ, without the longitudinal shift, in cm⁻¹: 21, 34*, 39, 42*, 58, 59, 59, 69*, 86. Those marked * are infrared-active. The lowest one's kinetic energy is 99% In, and the highest one's 55% Br and 45% In. With the field that a long polar wave brings, the highest frequency in any direction is 127 cm⁻¹."], "on_the_method": {"caveats": ["In PBE, whose gaps are usually too narrow, the least direct gap is only 1.45 eV, so the index and the figures that follow from it may be too large."]}}, "run_times": {"this_calculation": ["Our DFT code, PBE DFPT Γ-point phonons, permittivity and Born charges with their ground state (4 atoms, 200 k-points, 1,200-point k-mesh for the field's response in a reduced basis): 3.6 min on 4 vCPUs (Intel Xeon)."]}}